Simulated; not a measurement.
{"property": "adsorption energy", "adsorbate": "HiPr-amd", "adsorbate_name": "N,N'-diisopropylacetamidine", "adsorbate_formula": "C8H18N2", "surface": "bare Cu(111)", "series": ["Adsorption of HiPr-amd on the metals, nitrides and oxides that meet in selective deposition, changing the surface"], "definition": "The energy of the slab with one adsorbate, less those of the relaxed clean slab and the free adsorbate, so that a negative one means binding. It has no zero-point, thermal or spin–orbit term.", "method": "Plane-wave PAW DFT, with a dipole correction and Gaussian smearing of 0.2 eV, extrapolated to none. r²SCAN+rVV10 relaxed the slabs at a cutoff of 570 eV with a shifted 2×2 mesh, and their energies are single points with a shifted 3×3 mesh. rev-vdW-DF2 and vdW-DF2 each relaxed the lowest structure and its references again, with no search of its own (so a looser form may be lower in it) and with the slab scaled to its own lattice, at 510 eV (570 for vdW-DF2). The free adsorbate is in a box, at Γ with 0.01 eV of smearing, relaxed from a conformer that the learned potential OrbMol chose. The DFT code's cutoffs are the middle of a smooth edge, and its single points have its search for lower electronic states. The slab's runs have no spin.", "slab": "The slab was cut from the bulk crystal, with 4 atomic layers. The lowest 2 are held at the bulk's places. Its pattern was then repeated in a wider cell. Its cell has 108 Cu, and one adsorbate on one side, which is 0.67 per nm².", "search": "The learned potential PET-MAD with D3 and another learned potential proposed poses from 240 starts and 48 further moves. DFT took a few steps in 10 trials, and went on to relax 4. The search was for the whole molecule, and didn't look for its reactions, whose products may lie much lower. Starts were put in contact, so a barrier may lie between the gas and a structure here.", "known_errors": "Against 16 measured energies of NH₃ and small organic molecules on Cu, Ag, Au and Pt, r²SCAN+rVV10 failed our check. It missed them by 0.22 eV on average (31% of their mean), always binding too strongly, and changes between like cases by 0.22 eV (42%). The other methods' errors in the energies were 11% in rev-vdW-DF2, 34% in vdW-DF2 and 55% in RPBE (4 cases). Against the RPA on its own structures, on Cu, Ru, Mo and TiN, r²SCAN+rVV10 bound molecules more strongly by 0.42 eV on average (44%, in 38 cases), and atoms and radicals by 0.45 eV (12%, in 17). rev-vdW-DF2 did so by 21% and 13%. In 70 random cases, two searches that were at least as thorough as this one differed by over 0.05 eV in five (by up to 1.2 eV, or about 50%), and in a sixth only one of them found a minimum with the molecule whole. So a lower structure is missed in a few per cent or more. In 25 cases, 1.3 to 2 times the area moved the energy by 0.02 eV on average (1%), and 0.19 at most. On ten metallic faces two more held layers moved CO's and O's energies by 0.06 eV on average (2%), and by 0.13 at most.", "in_r²SCAN+rVV10": {"geometry": {"about": "A bond here is a distance within 0.4 Å of the sum of two covalent radii, or 0.3 Å with H.", "binding": "2 of its N are each bonded to 1 Cu of the surface.", "bonds_to_the_surface": {"adsorbate N (which had bonds to 2 C) to surface Cu": {"ang": [2.07], "bond_index_ICOBI": [0.19]}, "adsorbate N (which had bonds to 2 C and 1 H) to surface Cu": {"ang": [2.15], "bond_index_ICOBI": [0.16]}}, "height_of_its_lowest_N_over_the_outermost_Cu_ang": 2.24, "its_most_changed_bonds_free_and_adsorbed_ang": {"C–N": [[1.456, 1.529], [1.373, 1.44], [1.45, 1.485], [1.279, 1.276]], "N–H": [[1.007, 1.021]], "C–C": [[1.511, 1.497], [1.526, 1.517], [1.52, 1.513], [1.528, 1.525]]}, "largest_move_in_the_slab_but_for_H_ang": {"Cu": 0.18}, "shortest_distance_to_its_periodic_images_ang": 4.94}, "parts_of_the_energy_eV": {"straining_the_slab": 0.14, "straining_the_adsorbate": 1.13, "between_its_periodic_images_without_the_slab": 0.0, "joining_the_two_in_those_shapes": -2.41}, "rVV10's_term_within_the_whole_eV": -0.81, "bader_charges_e": {"net_on_the_adsorbate's_atoms": 0.07, "at_its_closest_bonds_before_and_after": {"adsorbate N (which had bonds to 2 C)": [-1.26, -1.24], "adsorbate N (which had bonds to 2 C and 1 H)": [-1.21, -1.05], "surface Cu": [-0.03, 0.18]}}, "dipole_of_the_free_adsorbate_debye": 2.26, "work_function_clean_and_covered_eV": [4.94, 3.44], "d_band_centre_of_the_clean_site_from_the_fermi_level_eV": {"Cu": -2.6}, "other_relaxed_structures": [{"binding": "1 of its N is bonded to 1 Cu of the surface.", "closest_bonds": ["adsorbate N (which had bonds to 2 C) to surface Cu, 2.20 Å"], "energy_from_the_same_zero_eV": -1.1}], "structure": {"about": "In Å, from the slab's nearest atom, with z along the outward normal.", "cell_ang": [[13.081, 0.0, 0.0], [-6.541, 11.329, 0.0], [0.0, 0.0, 30.0]], "adsorbate": ["C -1.67 -0.32 4.04", "C -1.23 0.21 2.71", "N -0.17 -0.11 2.06", "C 0.93 -0.89 2.68", "C 0.56 -2.30 3.15", "C 1.68 -0.05 3.70", "N -2.15 1.12 2.08", "C -2.13 2.53 2.68", "C -0.79 2.89 3.26", "C -3.31 2.77 3.61", "H -2.35 -1.16 3.85", "H -0.86 -0.68 4.65", "H -2.24 0.43 4.58", "H 1.63 -1.03 1.84", "H -0.15 -2.76 2.45", "H 1.46 -2.91 3.14", "H 0.14 -2.33 4.15", "H 2.58 -0.59 4.01", "H 1.99 0.89 3.25", "H 1.09 0.16 4.59", "H -3.09 0.76 2.23", "H -2.29 3.19 1.81", "H -0.79 3.96 3.50", "H -0.56 2.34 4.18", "H 0.02 2.72 2.54", "H -3.37 3.84 3.83", "H -4.25 2.48 3.13", "H -3.21 2.24 4.56"], "nearest_atoms_of_the_slab": ["Cu 0.00 0.00 0.00", "Cu -2.19 3.79 -0.22", "Cu 2.20 -1.29 -0.21", "Cu -2.20 1.23 -0.07", "Cu -0.01 -2.56 -0.21", "Cu 0.03 2.54 -0.21", "Cu -4.40 -0.03 -0.20", "Cu -4.40 2.51 -0.20", "Cu 2.20 1.27 -0.19", "Cu -2.21 -1.32 -0.21", "Cu -4.37 5.02 -0.18", "Cu 2.18 -3.80 -0.18", "Cu -2.19 -3.81 -0.17", "Cu -0.01 -5.06 -0.18", "Cu 4.36 -0.02 -0.17", "Cu 0.00 5.03 -0.17", "Cu 2.19 3.77 -0.17", "Cu -2.19 6.29 -0.17", "Cu 4.36 -2.54 -0.17"]}}, "as_the_other_functionals_relaxed_it": {"rev-vdW-DF2": {"lattice_longer_by_percent": 1.3, "bond_from_its_N_to_Cu_ang": 2.11}, "vdW-DF2": {"lattice_longer_by_percent": 5.4, "bond_from_its_N_to_Cu_ang": 2.35}}, "orbital_levels_from_the_vacuum_eV": {"about": "An empty level within 1.2 eV of the vacuum is left out.", "r²SCAN+rVV10": {"free_adsorbate": {"highest_filled": -5.13}}}, "runs_below": "They are those on the slab with its adsorbate, and any that ran out of memory. The references' had like inputs, and are left out with their warnings. The first steps were stopped after six on purpose, which the DFT code can call a failure.", "run_times": ["relaxations with a learned potential, and not DFT (136 atoms): 66 s on one shared H100.", "search for poses with the learned potential PET-MAD-S 1.6.0 and D3 (136 atoms): 2,682 s on 16 vCPUs (AMD EPYC).", "r²SCAN+rVV10 first steps from several poses in the DFT code, 3 runs (136 atoms): 1,353 to 3,076 s each on 8 vCPUs (AMD EPYC).", "r²SCAN+rVV10 relaxation, 4 runs (136 atoms): 317 to 1,841 s each on 8 vCPUs (AMD EPYC).", "r²SCAN+rVV10 single point, 3 runs (136 atoms): 375 to 1,382 s each on 16 vCPUs (AMD EPYC).", "rev-vdW-DF2 relaxation (136 atoms): 795 s on 8 vCPUs (AMD EPYC).", "rev-vdW-DF2 single point (136 atoms): 180 s on 16 vCPUs (AMD EPYC).", "run in the DFT code that needed more memory: 142 s on 8 vCPUs (AMD EPYC).", "vdW-DF2 relaxation (136 atoms): 680 s on 16 vCPUs (AMD EPYC).", "vdW-DF2 single point (136 atoms): 118 s on 32 vCPUs (AMD EPYC)."]}